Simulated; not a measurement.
{"formula": "Zn2Si2AsP3", "space_group": "C2", "property": "point defect", "of": {"defect": "Si on Zn's site"}, "method": {"name": "HSE06 supercell at one k-point, with the atoms held where r²SCAN left them after a search in PBEsol, and corrected for its size", "program": "VASP 6.6.1, with our DFT code for the band gap and the permittivities, and pydefect 0.10.1 for the correction", "known_error": "This sort of defect wasn't checked systematically, but donors' levels deeper than 0.1 eV were 0.3 eV from measured ones on average, and anion vacancies' 0.5 eV."}, "notes": ["Charges from +2 to −2 were calculated, in a supercell of 48 atoms whose images lie 10.1 Å apart. There, at one k-point, VASP relaxed 18 defect structures with PBEsol, and then, with r²SCAN, the best at each charge that the defect held. A relaxation stops, often at its first step in the second functional, once it is predicted to gain under 4 meV more in the first or 8 meV in the second, and that gain is counted. One that runs out of steps may have up to 50 meV left. The size correction (after Kumagai and Oba) uses a static permittivity of 11.5 to 11.6 by axis.", "Only the nearest neighbours are listed, so longer bonds may be left out.", "The remaining notes are on the crystal's structure and ground state.", "The gap in r²SCAN is typically 20 to 30% too narrow, by our tests."], "values": {"host_band_gap_eV": 1.9, "stable_charges": [2, 1, 0], "transition_levels": [{"charges": "+2/+1", "above_valence_band_eV": 1.31, "below_conduction_band_eV": 0.59}, {"charges": "+1/0", "above_valence_band_eV": 1.63, "below_conduction_band_eV": 0.27}]}, "structure": {"cell": {"a": 11.867, "b": 5.424, "c": 5.443, "beta": 116.99}, "sites": [["Zn", "4c", 0.1287, 0, 0.8704], ["Si", "4c", 0.1269, 0.5136, 0.3824], ["As", "2a", 0, 0.2698, 0], ["P", "2b", 0, 0.7427, 0.5], ["P", "4c", 0.2499, 0.7595, 0.268]], "relaxed_in": "r²SCAN", "starting_structure": "a calculated one from the Materials Project"}, "ground_state": {"method": "r²SCAN", "program": "our DFT code", "energy_above_hull_meV_per_atom": 4, "magnetic_order": "none"}, "notes_on_the_results": {"notes": ["VASP then ran HSE06 on four of the defect's structures and on the perfect cell, with the atoms held. Those are the states that were stable in r²SCAN or might become so, and the hybrid hasn't tested any other charge. The valence-band top is the perfect cell's highest level, moved by r²SCAN's step from its k-point to the true top, and the gap of 1.9 eV is HSE06's by our DFT code.", "As the Fermi level rises through the gap, the defect's charge goes from +2 to +1, then 0. (+2/+1) lies 1.31 eV above the valence-band top and 0.59 eV below the conduction-band bottom. (+1/0) lies 1.63 eV above the valence-band top and 0.27 eV below the conduction-band bottom. No negative state was found to be stable in the gap (though the crossing (0/−1) lies only 0.32 eV inside the conduction band).", "Counting from the valence-band top, the study from r²SCAN's energies, in the same gap, has (+2/+1) at 1.26 eV; (+1/0) at 1.67 eV.", "At a charge of +2, it has 3 P at 2.31 Å and 1 As at 2.39 Å, where Zn had 3 P at 2.37 Å and 1 As at 2.44 Å. At a charge of +1, with one unpaired electron and 55% of the atoms' spin on one Si and two P, it has 3 P at 2.32 Å and 1 As at 2.42 Å, where Zn had 3 P at 2.37 Å and 1 As at 2.44 Å. At a charge of 0, it has 3 P at 2.28 to 2.33 Å, where Zn had 3 P at 2.37 Å and 1 As at 2.44 Å, and lies 1.1 Å off the site."]}, "run_times": {"this_property": ["Our DFT code, r²SCAN single point (8 atoms, 60 k-points): 5 s on 4 vCPUs (Intel Xeon).", "Our DFT code, HSE06 single point with band energies (8 atoms, 5×5×5 k-mesh, bands at 3 k-points): 59 s on 16 vCPUs (Intel Xeon).", "Our DFT code, r²SCAN single point with band energies (8 atoms, 128 k-points, bands at 4 k-points): 8 s on 4 vCPUs (Intel Xeon).", "Our DFT code, r²SCAN DFPT Γ-point phonons, permittivity and Born charges with their ground state (8 atoms, 128 k-points, 320-point k-mesh for the field's response in a reduced basis): 3.0 min on 16 vCPUs (Intel Xeon).", "pydefect, finite-size charge corrections, 20 runs: 1 to 3 s each on 4 vCPUs (AMD EPYC), summing to 41 s.", "Its runs, timed or not, include those on the perfect crystal, and the semilocal search for the defect's structures."]}}